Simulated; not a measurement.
{"formula": "HfV2", "space_group": "Fd-3m", "property": "sound speeds, the Debye temperature, and rough estimates of the thermal conductivity", "method": {"name": "Christoffel's equation for sound, starting from the crystal as relaxed in AM05", "program": "VASP 6.6.1", "run_in": "AM05", "by_quantity": ["Debye temperature, longitudinal speed of sound, transverse speed of sound: AM05, from the elastic constants"], "in_general": "The elastic constants, from strained cells in the ground state's own method, give the speeds and the Debye temperature. Cahill's model gives the conductivity of a glass, and Slack's formula a rough one for the crystal, with no scattering calculated and the anharmonicity guessed from Poisson's ratio. In our test on 51 measured crystals, with r²SCAN's elastic constants, Slack's was typically off by a factor of 2.6, either way. The ground state's own program gives the stresses. Our own scripts fit the elastic constants to them, and apply the published formulas."}, "values": {"longitudinal_sound_speed_of_a_polycrystal_in_km/s": 3.99, "shear_sound_speed_of_a_polycrystal_in_km/s": 0.51, "Debye_mean_of_the_sound_speeds_in_km/s": 0.57, "highest_sound_speed_in_any_direction_in_km/s": 4.02, "lowest_sound_speed_in_any_direction_in_km/s": 0.41, "acoustic_impedance_of_a_polycrystal_in_MRayl": 39.5, "Debye_temperature_from_the_elastic_constants_in_K": 68, "least_lattice_thermal_conductivity_at_300_K_by_Cahill's_model_in_W/(m_K)": 0.41, "lattice_thermal_conductivity_at_300_K_by_Slack's_formula_in_W/(m_K)": null}, "structure": {"origin_choice": 2, "cell": {"a": 7.218}, "sites": [["Hf", "8a", 0.125, 0.125, 0.125], ["V", "16d", 0.5, 0.5, 0.5]], "relaxed_in": "AM05", "starting_structure": "a measured one from the Crystallography Open Database"}, "notes_on_the_results": {"notes": ["Sound, from the elastic constants by VASP's AM05: in a polycrystal 3.99 km/s lengthwise and 0.51 in shear, from a bulk modulus of 154 GPa, a shear modulus of 2.5 GPa and a density of 9.90 g/cm³. Its acoustic impedance is 39.5 MRayl.", "The three waves' speeds in km/s are 4.02, 0.41 and 0.41 along a. Over all directions they range from 0.41 to 4.02.", "Debye temperature: 68 K, from a mean speed of 0.57 km/s, which is over the single crystal's directions and weights the slowest waves most.", "Cahill's model gives 0.41 W/(m K) at 300 K for the conductivity that its lattice would have as a glass, which is roughly the least that it could have.", "In AM05 it is a metal, whose electrons carry and scatter heat, so Slack's estimate is left out."]}, "run_times": {"this_calculation": ["The learned potential PET-OMat, finite-difference Hessian to precondition DFT's relaxation, 2 runs (6 atoms): 11 s each on 4 vCPUs (Intel Xeon).", "VASP, AM05 relaxation in a fixed cell for the elastic constants, 2 runs (6 atoms, 13×13×13 k-mesh): 4.2 min (2 steps) and 5.9 min (3 steps) on 16 vCPUs (Intel Xeon).", "Together these used 2.7 vCPU-hours."]}}